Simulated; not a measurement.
{"formula": "CaLaAsS", "space_group": "R3m", "property": "orbital make-up of the electronic states", "method": {"name": "r²SCAN+rVV10, with Löwdin's projections of the states", "program": "our DFT code", "known_error": "In our tests on 61 crystals, our DFT code and VASP agreed within 0.05 eV on a centre and 1 point on a share nine times in ten, but another choice of orbitals often changes a share by 10 to 60% of itself, and typically moves a centre by 0.1 eV, or by 0.3 for an early metal's d and 0.7 for a metal's p."}, "notes": ["Our DFT code projects the states on free atoms' orbitals, made orthogonal by Löwdin's method, and our own script averages over energy, so counts and shares are approximate.", "A shell's centre is the mean energy of the middle 80% of its filled states, over all its element's atoms, and its marks are the means around their 10% and 90% points. Its count includes its share of the bonds, so a formally empty shell has one too.", "Energies are from the valence-band top, and states are counted down to −12 eV, or −17 for La 5d, As 4s, As 4p and S 3p. A shell may have gaps between its marks, so its centre is a mean and needn't be a level. Weight in a distant band can pull a mark far out, and the centre too.", "The shares of the highest filled and the lowest empty state are means over any states that are degenerate with them. Those within 0.3 eV can differ, since a flatter band nearby can outweigh that state.", "The rest of the states lies in shells that aren't named, such as most elements' outer s, or in no orbital, as between the atoms. Most metals' empty p shells aren't projected on, so their neighbours' counts and shares take in part of that weight.", "The empty d shell of Ca is projected on for the shares, and not for the counts.", "The d shells of Ca and La are wide enough to take in part of the neighbours' states, so their weight in the filled states can be too high.", "The f shell of La is empty in the free atom, so its count is mixed in from other states, and its weight in the filled states depends much on the projection."], "caution": "The crystal's structure or ground state is in some doubt; see the notes after the results.", "structure": {"cell": {"a": 4.251, "c": 20.374}, "sites": [["Ca", "3a", 0, 0, 0], ["La", "3a", 0, 0, 0.4983], ["As", "3a", 0, 0, 0.7497], ["S", "3a", 0, 0, 0.2511]], "relaxed_in": "r²SCAN+rVV10", "starting_structure": "a calculated one from the Alexandria database"}, "values": {"filled_shells": {"La 5d": {"electrons_per_atom": 1.9, "centre_eV": null, "lower_mark_eV": null, "upper_mark_eV": -0.5}, "La 4f": {"electrons_per_atom": 0.2, "centre_eV": -1.12, "lower_mark_eV": -3.6, "upper_mark_eV": -0.3}, "As 4s": {"electrons_per_atom": 1.6, "centre_eV": -9.03, "lower_mark_eV": -9.5, "upper_mark_eV": -8.7}, "As 4p": {"electrons_per_atom": 4.3, "centre_eV": -0.93, "lower_mark_eV": -2.2, "upper_mark_eV": -0.4}, "S 3p": {"electrons_per_atom": 5.0, "centre_eV": -2.85, "lower_mark_eV": -3.5, "upper_mark_eV": -1.8}}, "shares_within_0.3_eV_of_the_valence_band_top_percent": {"As 4p": 61, "La 5d": 15, "S 3p": 9, "Ca 3d": 6, "La 4f": 6, "the rest": 2}, "shares_within_0.3_eV_of_the_conduction_band_bottom_percent": {"La 5d": 57, "Ca 3d": 30, "As 4p": 5, "La 4f": 2, "S 3p": 1, "the rest": 4}, "shares_of_the_highest_filled_state_percent": {"As 4p": 61, "S 3p": 14, "La 5d": 12, "La 4f": 9, "Ca 3d": 2, "the rest": 1}, "shares_of_the_lowest_empty_state_percent": {"La 5d": 60, "Ca 3d": 32, "As 4p": 4, "La 4f": 1, "the rest": 4}}, "ground_state": {"method": "r²SCAN+rVV10", "program": "our DFT code", "energy_above_hull_meV_per_atom": 94, "magnetic_order": "none"}, "notes_on_the_results": {"notes": ["Part of La 5d lies far down, among the s bands, which pull its lower mark down to −9.8 eV, and can pull its centre too, which comes out at −2.58 eV, so neither is given as a value.", "The remaining notes are on the crystal's structure and ground state.", "At its size, the gap in r²SCAN+rVV10 is typically 20 to 40% too narrow, by our tests, and can be under half the real one."]}, "run_times": {"this_property": ["Our DFT code, r²SCAN+rVV10 single point with density of states, 2 runs (4 atoms, 8×8×8 k-mesh, 15×15×15 k-mesh for the density of states): 18 to 19 s each on 16 vCPUs (AMD EPYC).", "Of these, the runs added for the analysis of the shells (methods run: r²SCAN+rVV10) used 4.8 vCPU-minutes.", "Of these, the runs added for the analysis of the band edges (methods run: r²SCAN+rVV10) used 5.1 vCPU-minutes.", "A calculation may also rest on runs that weren't added for it."]}}